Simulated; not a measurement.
{"formula": "CaSnO3", "space_group": "Pnma", "property": "point defect", "of": {"defect": "interstitial H"}, "method": {"name": "HSE06 supercell at one k-point, with the atoms held where r²SCAN left them after a search in PBEsol, and corrected for its size", "program": "VASP 6.6.1, with our DFT code for the band gap and the permittivities, and pydefect 0.10.1 for the correction", "known_error": "Hydrogen's levels were 0.09 eV from measured ones on average in eight semiconductors, though in wide gaps it came out deep where a shallow state is also seen."}, "notes": ["Charges from +1 to −1 were calculated, in a supercell of 80 atoms whose images lie 11.0 Å apart. There, at one mean-value k-point, away from Γ, VASP relaxed twelve defect structures with PBEsol, and then, with r²SCAN, the best at each charge that the defect held. A relaxation stops, often at its first step in the second functional, once it is predicted to gain under 4 meV more in the first or 8 meV in the second, and that gain is counted. One that runs out of steps may have up to 50 meV left. The size correction (after Kumagai and Oba) uses a static permittivity of 14 to 21 by axis.", "Only its likeliest places were calculated, so a lower one may have been missed. Only the nearest neighbours are listed, so longer bonds may be left out.", "The remaining notes are on the crystal's structure and ground state.", "The gap in r²SCAN is typically 20 to 30% too narrow, by our tests."], "caution": "Some of these results are doubtful; see the notes after them.", "values": {"host_band_gap_eV": 4.19, "stable_charges": [1, 0], "transition_levels": [{"charges": "+1/0", "above_valence_band_eV": 4.16, "below_conduction_band_eV": 0.02, "kind": "shallow donor"}]}, "structure": {"cell": {"a": 5.684, "b": 7.894, "c": 5.513}, "sites": [["Ca", "4c", 0.0533, 0.25, 0.4859], ["Sn", "4a", 0, 0, 0], ["O", "4c", 0.4614, 0.25, 0.6036], ["O", "8d", 0.2013, 0.5543, 0.6979]], "relaxed_in": "r²SCAN", "starting_structure": "a measured one from the Crystallography Open Database"}, "ground_state": {"method": "r²SCAN", "program": "our DFT code", "energy_above_hull_meV_per_atom": 0, "magnetic_order": "none"}, "notes_on_the_results": {"notes": ["VASP then ran HSE06 on two of the defect's structures and on the perfect cell, with the atoms held. Those are the states that were stable in r²SCAN or might become so, and the hybrid hasn't tested any other charge. The valence-band top is the perfect cell's highest level, moved by r²SCAN's step from its k-point to the true top, and the gap of 4.2 eV is HSE06's by our DFT code. These values leave out spin–orbit coupling, which hardly changes the ground state's gap.", "As the Fermi level rises through the gap, the defect's charge goes from +1 to 0. (+1/0) is shallow: no deeper state of its electron was found, and a hydrogen-like model with a calculated band mass of 0.41 free-electron masses binds it by roughly 0.022 eV. No negative state was found to be stable in the gap.", "Counting from the valence-band top, the study from r²SCAN's energies, in the same gap, has (+1/0) shallow, about 0.022 eV from the conduction-band bottom by a hydrogen-like model.", "At a charge of +1, it has 1 O at 1.05 Å.", "In HSE06 some of the charge is in a band at a charge of 0, so that state is left out.", "These further numbers aren't settled. A state at a charge of 0 isn't counted, since some of the charge is in a band. If it is counted, then by HSE06's own states, at +1 and 0, (+1/0) lies 0.44 eV inside the conduction band. The energy of so spread an electron depends on the cell. At its one k-point, the perfect crystal's lowest empty level lies 0.69 eV above the conduction-band bottom, and the electron gains up to 0.13 eV by exchange with itself.", "A shallow level's depth isn't the hybrid's own, since the model takes its mass and permittivity from the study in r²SCAN. HSE06 often makes so wide a gap too narrow, by a few tenths of an eV or, in the widest, by over 2 eV, so levels may lie further from one edge or both than is given, and one just inside the true gap may be missed."]}, "run_times": {"this_property": ["Our DFT code, r²SCAN single point (20 atoms, 36 k-points): 11 s on 4 vCPUs (AMD EPYC).", "Our DFT code, HSE06 single point with band energies (20 atoms, 24 k-points, bands at 3 k-points): 56 s on 16 vCPUs (AMD EPYC).", "Our DFT code, r²SCAN single point with band energies (20 atoms, 90 k-points, bands at 4 k-points): 15 s on 4 vCPUs (AMD EPYC).", "Our DFT code, r²SCAN DFPT Γ-point phonons, permittivity and Born charges with their ground state (20 atoms, 36 k-points, further k-points of its own for the field's response): 36 s on 16 vCPUs (AMD EPYC).", "pydefect, finite-size charge corrections, 16 runs: 1 to 3 s each on 4 vCPUs (AMD EPYC), summing to 32 s.", "Its runs, timed or not, include those on the perfect crystal, and the semilocal search for the defect's structures."]}}